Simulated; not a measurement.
{"formula": "AgCuCl6", "space_group": "P-1", "property": "magnetic ground state among collinear orders", "method": {"name": "r²SCAN+rVV10", "program": "dft", "known_error": "On insulators without a U in our tests, it told rightly whether a magnet has a net moment or is an antiferromagnet in 124 of 135, missed measured ordered moments by 0.4 μB on average, and gave an order to 9 of 22 that really have none. Its competing phases and elements may have used any of our builds. Put on one zero, their energies agreed within 0.13 meV per atom in nine of ten, but about one magnetic run in fifty ended in another state."}, "notes": ["The moments are spins alone, and a site's is that within a sphere whose radius is about 0.4 of its atom's shortest bond.", "A label such as Cl1 counts that element's sites, in the structure's order.", "r²SCAN binds monovalent Cu in halides too weakly against divalent Cu and the metal, by 0.3 to 0.5 eV for each Cu atom in our tests against measurement. So it makes the real CuCl, CuBr and CuI unstable, and halides with less Cu too stable.", "Without a U, the gap in r²SCAN+rVV10 of a compound with moments on an open d shell can be several times too narrow."], "caution": "Some of these results are doubtful; see the notes after them.", "structure": {"cell": {"a": 5.947, "b": 6.76, "c": 6.318, "alpha": 108.47, "beta": 113.03, "gamma": 101.07}, "sites": [["Ag", "1a", 0, 0, 0], ["Cu", "1c", 0, 0.5, 0], ["Cl", "2i", 0.0874, 0.2176, 0.7816], ["Cl", "2i", 0.2051, 0.7326, 0.8848], ["Cl", "2i", 0.4766, 0.3741, 0.549]], "relaxed_in": "r²SCAN+rVV10", "starting_structure": "a calculated one from the Alexandria database"}, "values": {"magnetic_order": "antiferromagnetic", "kind_of_order_is_decided_in_this_method": true, "net_moment_μB_per_formula_unit": 0.0, "site_moments_μB": {"Ag": [0.33, -0.33], "Cu": [0.57, -0.57], "Cl1": [0.18, -0.18, 0.02, -0.02], "Cl2": [0.19, -0.19, 0.02, -0.02]}, "list_of_orders": [{"order": "the ground state's order (spins opposed in half of the Ag–Cu pairs at 3.38 Å, none of the Ag–Ag pairs at 5.95 Å and none at 6.32 Å)", "energy_meV_per_magnetic_atom": -15.8}, {"order": "spins opposed in half of the Ag–Cu pairs at 3.38 Å, none of the Ag–Ag pairs at 5.95 Å and all at 6.32 Å", "energy_meV_per_magnetic_atom": -14.1}, {"order": "spins opposed in none of the Ag–Cu pairs at 3.38 Å, all of the Ag–Ag pairs at 5.95 Å and all at 6.32 Å", "energy_meV_per_magnetic_atom": -1.6}, {"order": "parallel spins", "energy_meV_per_magnetic_atom": 0}]}, "ground_state": {"method": "r²SCAN+rVV10", "program": "dft", "energy_above_hull_meV_per_atom": 55}, "notes_on_the_results": {"notes": ["By their coarse meshes of k-points, the list's energies can be several meV off.", "Spins are opposed in half of the Ag–Cu pairs at 3.38 Å. The spins form (010) layers 3.0 Å apart, two up and two down.", "This is the lowest state found from 26 collinear starts. The list's distances and energies, per Ag or Cu atom, are from rougher runs with fewer k-points, on one structure close to the final one. With the two compared states relaxed and with the full k-points, this state lies 11.8 meV per Ag or Cu atom below parallel spins. The list leaves out further states, from −0.2 up."]}}